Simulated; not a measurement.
{"formula": "BiInTeS2", "space_group": "P2_1/m", "property": "spin–orbit splittings at the band edges", "method": {"name": "r²SCAN with spin–orbit coupling", "program": "dft", "known_error": "In our tests on 11 semiconductors with no atom heavier than tellurium, r²SCAN's split-off energies were typically 5% under the measured ones (in Carrier and Wei, arXiv:cond-mat/0403409), while its gaps are usually too narrow, and its spin splittings have had only one test against measurement (Sakano et al., arXiv:1205.3005)."}, "notes": ["The bands, and so the gap, were made self-consistent with spin–orbit coupling, with no atom moved.", "The crystal has an inversion, which with time reversal keeps every level twofold, so no band's spins are split.", "Coordinates of k are in the reciprocal axes of the conventional cell.", "The remaining notes are on the crystal's structure and ground state.", "With spin–orbit coupling a gap in r²SCAN+rVV10 is usually too narrow, so it needn't be nearer the real one than the gap without."], "caution": "The crystal's structure or ground state is in some doubt; see the notes after the results.", "values": {"r²SCAN_gap_without_the_coupling_eV": 1.29, "r²SCAN_gap_with_the_coupling_eV": 1.17, "valence_top_at": "near k = (0, 0.42, 0)", "conduction_bottom_at": "near k = (0.24, 0, 0.09)", "valence_spin_splitting_meV": 0, "valence_spin_splitting_coefficient_α_eV_Å": 0, "conduction_spin_splitting_meV": 0, "conduction_spin_splitting_coefficient_α_eV_Å": 0}, "structure": {"cell": {"a": 6.748, "b": 5.321, "c": 7.947, "beta": 96.66}, "sites": [["Bi", "2e", 0.2416, 0.25, 0.4084], ["In", "2e", 0.1172, 0.25, 0.8619], ["Te", "2e", 0.4946, 0.25, 0.7628], ["S", "2e", 0.9015, 0.25, 0.5711], ["S", "2e", 0.9453, 0.25, 0.1215]], "relaxed_in": "r²SCAN+rVV10", "starting_structure": "a calculated one from the Alexandria database"}, "ground_state": {"method": "r²SCAN+rVV10", "program": "dft", "energy_above_hull_meV_per_atom": 110, "magnetic_order": "none"}, "notes_on_the_results": {"notes": ["Without the coupling, neither edge is a threefold level that lies clear of the other bands, so no split-off energy is given.", "The remaining notes are on the crystal's structure and ground state.", "Spin–orbit coupling narrows the gap in r²SCAN+rVV10 little, if at all. In our tests on such compounds of Pb, Bi or Po, that gap was typically 20 to 30% narrower than HSE06's, which may itself be too wide."]}, "run_times": {"this_property": ["r²SCAN single point, 2 runs (10 atoms): 6 s (36 k-points) and 17 s (150 k-points) on 4 vCPUs (AMD EPYC).", "r²SCAN single point with band energies (10 atoms, 36 k-points, bands at 97 k-points): 9 s on 16 vCPUs (AMD EPYC).", "r²SCAN single point with band energies, 3 runs (10 atoms, 36 k-points): from 9 s (bands at 10 k-points) to 22 s (bands at 67 k-points) on 4 vCPUs (AMD EPYC), summing to 45 s.", "r²SCAN+SOC single point with band energies (10 atoms, 36 k-points, with a search for the band edges over many further k-points): 15 s on 16 vCPUs (AMD EPYC).", "Together these used 11 vCPU-minutes."]}}